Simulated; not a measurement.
{"formula": "YbV(AsO4)2", "space_group": "C2/m", "property": "relaxed structure and formation energy", "method": {"name": "r²SCAN+U (U = 1 eV on V)", "program": "dft", "known_error": "On oxides and halides with a U in our tests, it missed measured formation enthalpies by 0.03 eV per atom and volumes by 1% on average."}, "notes": ["The values with spin–orbit coupling rest on a further run, with no atom moved and the spins started along c. All the others leave it out.", "The hull is built from a list of measured and predicted phases of these elements, in the same method. Most of those were relaxed by a learned potential and then loosely by DFT, which in a few left the potential's cell as it was.", "The energies of the metals with a U, and of O₂, F₂ and Cl₂, each have a shift that is fitted to measured formation enthalpies.", "The states at the Fermi level are averaged over about 0.1 eV.", "A label such as O1 counts that element's sites, in the structure's order.", "Through its 6 O, Yb shares edges with 2 V, and corners with 6 As. Through its 6 O, V shares edges with 2 Yb, and corners with 6 As. Through its 4 O, As shares corners with 3 Yb and 3 V.", "The formation energy is relative to fcc Yb, V's fitted energy, black As (not its usual form) and O₂'s fitted energy.", "Our list of phases has no other structure of this formula, so none was compared.", "r²SCAN binds trivalent Yb too weakly, by about 0.6 eV for each Yb atom beyond its usual error, and divalent YbCl₂ by 0.4, in our tests against measurement. It also puts Yb's filled 4f levels too high, which narrows the gap of a compound of divalent Yb or closes it.", "r²SCAN+U can choose the wrong magnetic order, or give one to a crystal that really has none."], "caution": "Some of these results are doubtful; see the notes after them.", "structure": {"cell": {"a": 8.027, "b": 5.529, "c": 6.858, "beta": 91.59}, "sites": [["Yb", "2a", 0, 0, 0], ["V", "2c", 0, 0, 0.5], ["As", "4i", 0.3622, 0, 0.7308], ["O", "4i", 0.2362, 0, 0.5313], ["O", "4i", 0.2741, 0, 0.9472], ["O", "8j", 0.0183, 0.2441, 0.2758]], "relaxed_in": "r²SCAN+U (U = 1 eV on V)", "before_relaxation": {"source": "a calculated one from the Alexandria database", "space_group": "C2/m", "cell": {"a": 8.146, "b": 5.55, "c": 7.019, "beta": 91.67}, "sites": [["Yb", "2a", 0, 0, 0], ["V", "2c", 0, 0, 0.5], ["As", "4i", 0.3631, 0, 0.7288], ["O", "4i", 0.2297, 0, 0.5317], ["O", "4i", 0.2801, 0, 0.944], ["O", "8j", 0.0178, 0.2408, 0.2883]]}}, "values": {"formation_energy_eV_per_atom": -2.176, "energy_above_hull_meV_per_atom": 36, "band_gap_eV": 0.0, "states_at_fermi_level_per_eV_per_atom": 0.55, "unenhanced_sommerfeld_coefficient_mJ_per_K2_per_mol_of_atoms": 1.29, "density_g_per_cm3": 5.48, "volume_Å3_per_atom": 12.68, "magnetic_order": "ferrimagnetic", "kind_of_order_is_decided_in_this_method": false, "net_moment_μB_per_formula_unit": 1.0, "formation_energy_with_spin_orbit_eV_per_atom": -2.184, "band_gap_with_spin_orbit_eV": 0.0, "states_at_fermi_level_with_spin_orbit_per_eV_per_atom": 0.47, "dimensions_of_bonding": 3, "is_polar": false, "nearest_neighbours_Å": {"As–O": 1.66, "V–O": 1.9, "Yb–O": 2.24}, "neighbours": {"Yb": "6 O (2 at 2.24 and 4 at 2.33 Å) [YbO₆ octahedron, angles 71 to 109°]", "V": "6 O (2 at 1.90 and 4 at 2.05 Å) [VO₆ octahedron, angles 82 to 98°]", "As": "4 O (1 at 1.66, 1 at 1.68 and 2 at 1.71 Å) [AsO₄ tetrahedron, angles 106 to 118°]", "O1": "1 As at 1.68 Å and 1 V at 1.90 Å (As–O–V 132°)", "O2": "1 As at 1.66 Å and 1 Yb at 2.24 Å", "O3": "1 As at 1.71 Å, 1 V at 2.05 Å (As–O–V 128°) and 1 Yb at 2.33 Å"}, "shortest_distances_of_other_pairs_Å": {"Yb–V": 3.43}, "lowest_mixture_of_other_formulas": [{"formula": "YbAsO4", "space_group": "I4_1/amd", "share_of_atoms": 0.5, "formation_energy_eV_per_atom": -2.5, "structure_is_from": "the Materials Project"}, {"formula": "V2O2(AsO4)", "space_group": "P2_12_12_1", "share_of_atoms": 0.375, "formation_energy_eV_per_atom": -2.12, "structure_is_from": "the Materials Project"}, {"formula": "AsO2", "space_group": "Pnma", "share_of_atoms": 0.125, "formation_energy_eV_per_atom": -1.337, "structure_is_from": "the Materials Project"}], "energy_above_that_mixture_meV_per_atom": 36}, "notes_on_the_results": {"notes": ["DFT reaches this structure both by itself and after a learned potential has taken the relaxation's first steps. No distortion of lower symmetry was looked for, except any that an order of spins or orbitals brings, so the crystal may be unstable against one.", "The magnetic order is undecided, since the lowest states are too close to rank with confidence.", "Occupations of the d shells' natural orbitals, out of 1 for each spin, with U = 1 eV on V: V, majority 0.99, 0.82, 0.27, 0.22, 0.18 and minority 0.24, 0.19, 0.12, 0.08, 0.05.", "The electrons with a U may settle in several states, and this is the lowest that a search found in this cell.", "Its Fermi level lies about 0.1 eV below a gap of about 1.3 eV, with 1 hole between them for every 12 atoms.", "The crystal comes out as a metal with its U, which suits insulators: a U favours moments, and an order of charges or orbitals that would open a gap can be missed."]}, "run_times": {"relaxation_and_ground_state": ["The learned potential PET-OMat, first guess at the structure, which DFT may not use (12 atoms): 7 s on 4 vCPUs (AMD EPYC).", "r²SCAN+U single point, 12 runs (12 atoms): from 39 s (147 k-points, light settings) to 4.1 min (144 k-points, spin-polarised, light settings) on 4 vCPUs (Intel Xeon), summing to 20 min.", "r²SCAN+U single point, 11 runs (spin-polarised): from 40 s (12 atoms, 160 k-points, light settings) to 9.0 min (24 atoms, 72 k-points, light settings) on 16 vCPUs, summing to 25 min.", "r²SCAN+U search for the lowest filling of the orbitals, 3 runs (12 atoms, 18 k-points, spin-polarised, light settings): 53 s to 1.7 min each on 4 vCPUs, summing to 4.2 min.", "r²SCAN+U relaxation, 3 runs (12 atoms, spin-polarised): from 95 s (96 k-points, 5 steps) to 4.7 min (240 k-points, 9 steps) on 16 vCPUs (Intel Xeon), summing to 9.2 min.", "r²SCAN+U single point with band energies, 2 runs (12 atoms, 576 k-points, spin-polarised): 1.8 min (bands at 369 k-points) and 3.6 min (bands at 5 k-points) on 16 vCPUs.", "r²SCAN+U single point with density of states (12 atoms, 147 k-points, 1,176-point k-mesh for the density of states, spin-polarised): 71 s on 16 vCPUs (Intel Xeon).", "r²SCAN+U+SOC single point with density of states (12 atoms, 147 k-points, 1,176-point k-mesh for the density of states): 6.0 min on 16 vCPUs (AMD EPYC).", "Together these used 14 vCPU-hours."]}}